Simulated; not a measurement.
{"formula": "Co2MnSi", "space_group": "Fm-3m", "property": "relaxed structure and ground state", "method": {"name": "B3LYP", "program": "dft", "in_general": "The crystal is relaxed with density functional theory in a plane-wave PAW code, using B3LYP, a hybrid functional that was fitted to molecules, with a fifth of exact exchange, with spin. DFT starts from a learned potential's guess (PET-MAD or PET-OMat) where that lies near the starting structure, and from the starting structure too where the guess goes far. A few collinear magnetic orders are tried wherever a moment survives, and the relaxation keeps the starting symmetry unless such an order lowers it. All this is at 0 K, for perfectly ordered crystals, without zero-point energy, spin–orbit coupling, a Hubbard U or long-range dispersion forces. Here r²SCAN relaxes each crystal first and searches its magnetic orders. B3LYP then relaxes it again on a coarser k-mesh, and its energy is corrected to the usual mesh by the change that r²SCAN shows between the two. In HSE06, where we tested it, that leaves an error of about 2 meV per atom in an insulator, and up to 20 in a metal. Where both functionals give a crystal no moments and a gap of over 0.15 eV, and r²SCAN shows that the coarser mesh displaces its structure, that is corrected in the same way.", "caveats": ["In a magnetic alloy or element, B3LYP has several states of the d orbitals, and one of lower symmetry may lie below this one. In our tests in HSE06 one did in four of eight such metals, by 0.04 to 0.21 eV per atom. Opposed spins can themselves lower the symmetry and reach such a state, so the difference between the two orders may be off by as much.", "The hcp Co that was compared keeps the crystal's symmetry. In our tests in HSE06, a state of its d orbitals with lower symmetry lay up to 0.11 eV per atom below that, though still above fcc Co."]}, "notes": ["In a magnetic alloy or element, B3LYP has several states of the d orbitals, and one of lower symmetry may lie below this one. In our tests in HSE06 one did in four of eight such metals, by 0.04 to 0.21 eV per atom. Opposed spins can themselves lower the symmetry and reach such a state, so the difference between the two orders may be off by as much.", "B3LYP began from r²SCAN's result, and ran on a coarser k-mesh. Its energy is corrected to the usual mesh by the change that r²SCAN shows between the two, which in a metal leaves it uncertain by 5 to 20 meV per atom.", "The hcp Co that was compared keeps the crystal's symmetry. In our tests in HSE06, a state of its d orbitals with lower symmetry lay up to 0.11 eV per atom below that, though still above fcc Co."], "structure": {"cell": {"a": 5.655}, "sites": [["Co", "8c", 0.25, 0.25, 0.25], ["Mn", "4a", 0, 0, 0], ["Si", "4b", 0.5, 0.5, 0.5]], "relaxed_in": "B3LYP", "starting_structure": "a calculated one from the Materials Project", "before_relaxation": {"space_group": "Fm-3m", "cell": {"a": 5.585}, "sites": [["Co", "8c", 0.25, 0.25, 0.25], ["Mn", "4a", 0, 0, 0], ["Si", "4b", 0.5, 0.5, 0.5]]}}, "values": {"volume_Å3_per_atom": 11.3, "density_g_per_cm3": 7.38, "formation_energy_eV_per_atom": -0.266, "band_gap_eV": 0.0, "magnetic_order": "ferromagnetic", "net_spin_moment_μB_per_formula_unit": 5.01, "largest_atomic_spin_moment_μB": 3.34}, "notes_on_the_results": {"notes": ["Relaxed Co₂MnSi: space group Fm-3m, 4 atoms in the primitive cell, 11.30 Å³ per atom, 7.38 g/cm³", "Neighbours: Co has 4 Si at 2.45 Å, 4 Mn at 2.45 Å and 6 Co at 2.83 Å. Mn has 8 Co at 2.45 Å and 6 Si at 2.83 Å. Si has 8 Co at 2.45 Å and 6 Mn at 2.83 Å. The shortest Mn–Mn distance is 4.00 Å and Si–Si 4.00 Å.", "Formation energy: −0.266 eV per atom, from ferromagnetic fcc Co (space group Fm-3m; B3LYP puts this form 191 meV per atom lower than hcp Co), antiferromagnetic δ-Mn (space group Im-3m, not its usual form) and Si (space group Fd-3m).", "Magnetism: ferromagnetic, with a net moment of 5.01 μB per formula unit (μ₀M = 1.292 T). The moments within atomic spheres, whose radii are about 0.4 of each atom's shortest bond and so grow with it, are Co 1.06, Mn 3.34, Si −0.14 μB. r²SCAN searched the magnetic orders from eight collinear starts, and its best with opposed spins was then relaxed in B3LYP too. In B3LYP that lies 84 meV per Co or Mn atom above parallel spins, give or take 27 on these k-meshes. In r²SCAN itself, the best order with opposed spins lies 182 meV per Co or Mn atom above parallel spins.", "r²SCAN had relaxed the crystal to 10.88 Å³ per atom.", "Band gap (B3LYP): none, so it is a metal."]}, "run_times": {"this_calculation": ["r²SCAN single point, 11 runs (spin-polarised): from 3 s (4 atoms, 6×6×6 k-mesh) to 57 s (16 atoms, 256 k-points, light settings) on 4 vCPUs, summing to 3.6 min.", "r²SCAN single point (8 atoms, 1,323 k-points, spin-polarised): 3 s on one H100 GPU.", "r²SCAN single point (8 atoms, 1,323 k-points, spin-polarised): 7 s on 16 vCPUs (AMD EPYC).", "r²SCAN relaxation, 3 runs (spin-polarised): from 8 s (4 atoms, 1,024 k-points, 5 steps) to 31 s (8 atoms, 490 k-points, 11 steps) on 4 vCPUs, summing to 52 s.", "r²SCAN relaxation, 2 runs (spin-polarised): 6 s (4 atoms, 17×17×17 k-mesh, 4 steps) and 6 s (8 atoms, 500 k-points, 6 steps) on 16 vCPUs (AMD EPYC).", "r²SCAN single point, 3 runs (spin-polarised, light settings): from 11 s (4 atoms, 9×9×9 k-mesh) to 76 s (8 atoms, 512 k-points) on 4 vCPUs, summing to 2.1 min.", "B3LYP single point, 6 runs (spin-polarised): from 36 s (4 atoms, 8×8×8 k-mesh) to 5.4 min (8 atoms, 256 k-points) on 16 vCPUs, summing to 12 min.", "B3LYP relaxation, 2 runs (spin-polarised): 7.0 min (4 atoms, 8×8×8 k-mesh, 5 steps) and 13 min (8 atoms, 256 k-points, 7 steps) on 16 vCPUs.", "Together these used 9.2 vCPU-hours and 3 s of an H100."]}}